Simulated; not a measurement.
{"formula": "TaRh3", "space_group": "Pm-3m", "property": "surface energy and work function", "of": {"face": "(1 0 0)", "termination": "half a plane of Rh, with TaRh at 1.93 Å beneath it as cut"}, "method": {"name": "r²SCAN on a slab", "program": "dft", "known_error": "In our r²SCAN tests, work functions were 0.2 eV too low on average and up to 0.7 (37 faces of 16 crystals), and five elements' mean surface energies within 21% of measurement; compounds' are untested."}, "notes": ["The surface stress is rough: in our test on one face of a metal, it went from 0.8 to 1.9 N/m with the mesh and the thickness.", "The cut leaves half of one plane on each side, and a face that ends in a whole plane can have very different values.", "The cut breaks 40.2 Rh–Rh (2.73 Å) and 26.8 Ta–Rh (2.73 Å) bonds per nm², for the two new faces together.", "The slab is bare and stoichiometric. A learned potential (PET-OMat) chose its cut and starting positions, from which r²SCAN relaxed it. A reconstruction may have been missed, and no other thickness was tried.", "The values leave out spin–orbit coupling."], "structure": {"cell": {"a": 3.864}, "sites": [["Ta", "1a", 0, 0, 0], ["Rh", "3c", 0, 0.5, 0.5]], "relaxed_in": "r²SCAN", "starting_structure": "a measured one from the Crystallography Open Database", "slab": {"atoms": 32, "thickness_A": 15.5, "surface_cell": {"a": 5.46, "b": 5.46, "gamma": 90.0}}}, "values": {"surface_energy_J_per_m2": 3.06, "work_function_eV": 4.2, "tensile_surface_stress_averaged_over_directions_N_per_m": 2.1, "outer_atoms_move_out_from_slab_middle_A": {"Rh": -0.24}}, "ground_state": {"method": "r²SCAN", "program": "dft", "energy_above_hull_meV_per_atom": 0, "magnetic_order": "none"}, "notes_on_the_results": {"notes": ["Another cut of this face gives 2.91 J/m², as the mean of its two sides."]}, "run_times": {"this_property": ["The learned potential PET-OMat, first guess at the structure, which DFT may not use (4 atoms): 10 s on 4 vCPUs (AMD EPYC).", "The learned potential PET-OMat, screening and relaxations of candidate slabs, 3 runs (at most 112 atoms): from 22 s (1 face) to 73 s (8 faces) on 16 vCPUs (AMD EPYC), summing to 2.0 min.", "r²SCAN relaxation in a fixed cell, 5 runs (cell with vacuum): from 49 s (28 atoms, 49 k-points, 4 steps) to 3.0 min (48 atoms, 35 k-points, 4 steps) on 16 vCPUs, summing to 11 min.", "r²SCAN single point, 4 runs (cell with vacuum): from 18 s (28 atoms, 100 k-points) to 1.8 min (48 atoms, 70 k-points) on 16 vCPUs (AMD EPYC), summing to 4.1 min.", "r²SCAN single point, 6 runs: from 7 s (4 atoms, 3,000 k-points) to 45 s (8 atoms, 1,680 k-points) on 4 vCPUs (AMD EPYC), summing to 2.2 min.", "Together these used 4.7 vCPU-hours.", "These runs were for 5 cuts of its faces together."]}}